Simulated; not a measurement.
{"formula": "Ti2Pd6Cu", "space_group": "Fmmm", "property": "electric field gradients and quadrupole couplings", "method": {"name": "r²SCAN", "program": "our DFT code", "known_error": "In our tests on 74 crystals, 83 quadrupole couplings of various elements lay typically 10% from the measured ones, and within 25% four times in five, though small ones can be far off."}, "notes": ["The gradients are for atoms at rest. Vzz is the tensor's principal value of largest size. A coupling is the size of eQVzz/h, for the isotope's tabulated quadrupole moment Q (Stone, IAEA, INDC(NDS)-0833, 2021). A site's number counts its element's sites in the structure's order."], "caution": "Some of these results are doubtful; see the notes after them.", "structure": {"cell": {"a": 4.099, "b": 10.704, "c": 12.073}, "sites": [["Ti", "8i", 0, 0, 0.3488], ["Pd", "8h", 0, 0.3372, 0], ["Pd", "16m", 0, 0.1509, 0.1705], ["Cu", "4a", 0, 0, 0]], "relaxed_in": "r²SCAN", "starting_structure": "a calculated one from the Alexandria database"}, "values": {"sites": {"Ti": {"Vzz_1e21_V_per_m2": -0.79, "asymmetry": 0.02, "isotope": "49Ti", "quadrupole_coupling_size_MHz": 4.69, "highest_NQR_line_MHz": 1.0}, "Pd1": {"Vzz_1e21_V_per_m2": -7.05, "asymmetry": 0.5, "isotope": "105Pd", "quadrupole_coupling_size_MHz": 113, "highest_NQR_line_MHz": 32.3}, "Pd2": {"Vzz_1e21_V_per_m2": -4.56, "asymmetry": 0.17, "isotope": "105Pd", "quadrupole_coupling_size_MHz": 72.7, "highest_NQR_line_MHz": 21.7}, "Cu": {"Vzz_1e21_V_per_m2": -2.37, "asymmetry": 0.98, "isotope": "63Cu", "quadrupole_coupling_size_MHz": 12.6, "highest_NQR_line_MHz": 7.23}}}, "ground_state": {"method": "r²SCAN", "program": "our DFT code", "energy_above_hull_meV_per_atom": 80, "magnetic_order": "none"}, "notes_on_the_results": {"notes": ["By Löwdin's projections, Cu's d orbitals hold 9.71 electrons, and dxy + dx²−y² − (dxz + dyz)/2 − dz² is −0.04, with z along the axis of Vzz. These counts move charge from anions to cations, so they compare only between sites with like neighbours, and to about 0.03 electron. A positive imbalance makes Vzz more positive, but uneven p orbitals, which aren't counted, often outweigh it.", "The gradient at Pd1 and Pd2 is what is left of large parts that cancel. In our repeats of gradients over 0.3 × 10²¹ V/m² that passed our other checks, our DFT code's and VASP's sizes differed by over a quarter at 3 of 36 sites of Pd and 12 of 55 of Pt.", "At Ti, Pd1 and Pd2, a coarser mesh of k-points may change the gradient by up to a quarter, or by 0.04 × 10²¹ V/m² where it is small.", "Where the asymmetry is near 1, Vzz's sign and axis say little."]}, "run_times": {"this_property": ["Our DFT code, r²SCAN single point with electric field gradients, 2 runs (9 atoms): 18 s (1,536 k-points) and 34 s (3,000 k-points) on 16 vCPUs (AMD EPYC).", "Our DFT code, r²SCAN single point (9 atoms, 648 k-points): 45 s on 4 vCPUs (Intel Xeon).", "Together these used 17 vCPU-minutes."]}}